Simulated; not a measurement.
{"formula": "In2Ti5N3", "space_group": "R-3m", "property": "phonon-limited electrical resistivity", "method": {"name": "Harmonic phonons and their coupling to the electrons by linear response in r²SCAN, without spin–orbit coupling, and then the Boltzmann equation, whose result our own script scales to the converged plasma energy", "program": "dft", "known_error": "In our tests it gave 0.35 to 1.6 times the measured resistivities of 37 compounds, and typically 0.85 times."}, "notes": ["The mesh of phonons stands for a supercell 12 Å wide. The electrons' smearing of 0.4 eV, with which the phonons were calculated, can hide a weak charge-density wave. For the sums over the Fermi surface, the phonons and their coupling were interpolated onto a much denser mesh.", "The resistivity that is given without an axis is the inverse of the conductivity's mean over directions, the mean free path is a mean too, and the plasma energy a root mean square.", "Spin fluctuations are left out, and if they are strong here they would add to the resistivity.", "In our tests on 20 superconductors, λ in r²SCAN was typically 1.5 times the value inferred from experiment."], "caution": "Some of these results are doubtful; see the notes after them.", "structure": {"cell": {"a": 3.06, "c": 49.282}, "sites": [["In", "6c", 0, 0, 0.0953], ["Ti", "3a", 0, 0, 0], ["Ti", "6c", 0, 0, 0.1894], ["Ti", "6c", 0, 0, 0.2867], ["N", "3b", 0, 0, 0.5], ["N", "6c", 0, 0, 0.3585]], "relaxed_in": "r²SCAN", "starting_structure": "a calculated one, made by putting other elements into a structure from the Materials Project or the Crystallography Open Database and relaxing it with the learned potential PET-OMat"}, "values": {"resistivity_300K_microohm_cm": 59, "resistivity_by_axis_300K_microohm_cm": {"a": 54, "c": 73}, "resistivity_rise_300K_percent_per_K": 0.44, "resistivity_77K_microohm_cm": 4.5, "resistivity_of_8nm_wire_along_best_of_three_axes_300K_microohm_cm": 73, "current_weighted_mean_free_path_300K_nm": 3.7, "drude_lifetime_300K_fs": 9.9, "electronic_thermal_conductivity_by_wiedemann_franz_300K_W_per_m_K": 12, "plasma_energy_eV": 2.9, "plasma_energy_by_axis_eV": {"a": 3.0, "c": 2.5}, "root_mean_square_fermi_speed_1e6_m_per_s": 0.28, "states_of_both_spins_at_fermi_level_per_eV_per_atom": 0.55, "electron_phonon_coupling_lambda": 0.53, "transport_electron_phonon_coupling": 0.52, "phonon_energy_below_which_half_of_the_transport_coupling_lies_meV": 30, "phonon_energy_below_which_half_of_the_resistivity_at_77K_lies_meV": 24}, "ground_state": {"method": "r²SCAN", "program": "dft", "energy_above_hull_meV_per_atom": 12, "magnetic_order": "none"}, "notes_on_the_results": {"notes": ["In μΩ cm, the resistivity is 1207 times the transport coupling, λ_tr, over the square of the plasma energy in eV, times 0.84 for how fully 300 K excites the phonons, and times 0.93 for the rest: the current favours the states that scatter least, and the bands change within kT of the Fermi level. The rise with temperature and the value at 77 K are by Ziman's formula, which at 77 K lay 10 to 80% above the full Boltzmann equation in our tests.", "The wire is a square one along a, the best of three directions at right angles, whose walls scatter every electron diffusely. Wires in other directions may differ: in our two tests on cubic metals, they gave up to 7% more in NiAl, and about twice as much in ReO₃.", "The mean free path isn't scaled to the converged plasma energy, and its convergence with the mesh for the Fermi surface wasn't checked. With an eighth of the points on the mesh for the Fermi surface, the resistivity comes out within 1%, and the wire's differs by under 1%. The full mesh's density of states is within 3% of the converged one. The phonons' own mesh wasn't refined. At q = (0, 0, 1.5) and q = (0.5, 0, 0.5) in the reciprocal axes of the cell that is given, where a distortion would double the primitive cell, the phonons are merely interpolated, so an instability there could be missed."]}, "run_times": {"this_property": ["r²SCAN single point, 2 runs (10 atoms): 6 s (100 k-points) and 13 s (676 k-points) on 4 vCPUs (AMD EPYC).", "r²SCAN relaxation (10 atoms, 361 k-points, 4 steps): 9 s on 16 vCPUs (AMD EPYC).", "r²SCAN DFPT electron–phonon coupling with its ground state, Boltzmann resistivity and Eliashberg equations (10 atoms, 432 k-points, 16-point q-mesh, 8,192-point fine k- and q-mesh): 56 min on 60 vCPUs (Intel Xeon).", "Together these used 56 vCPU-hours."]}}